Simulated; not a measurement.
{"series": "XPS lines: one dangling bond's passivants (at H159, a dangling bond on Ga, backed by three N) in a stack of Al₂O₃ on Al₀.₂₅Ga₀.₇₅N(0001), by the passivant", "what_changes": "the passivant. The atom with the hole differs too, as each member says", "about": "These values are gathered from the members' own records, and the series may have further members that aren't given here. A pair of members is compared in the methods that have both. The methods disagree on it if two put it in opposite orders, each by more than any stated margin, and it's otherwise too close to tell if one is within that margin. Signs are counted likewise. A percentage is null where the mean size is within the margin. Agreement between methods doesn't show that they're right.", "quantities": [{"quantity": "the change that the defect makes in an atom's Al 2p binding energy, in eV, with the defect in charge 0", "methods_and_checks": ["XPS binding energies by ΔSCF in VASP 6.6.1, with plane waves to 420 eV and PAW potentials, in the screened hybrid HSE06, the meta-GGA r²SCAN and the GGA PBEsol, each self-consistent. A binding energy is the total energy with one core electron taken from one atom, less the ground state's, with the atoms held. The valence electrons relax about the hole. The hole is spherical and has no spin, and the other core electrons are frozen, so there are no multiplets, spin–orbit splittings, satellites or widths. The structures were relaxed beforehand in our DFT code's HSE06. The runs have the one k-point (¼, ¼, ¼). The electron leaves the cell, and the hole's periodic images are removed by this study's own solution of Komsa and Pasquarello's model, with the layers' calculated optical permittivities. That leaves a lone hole at its nearest interface, with the thick layer on each side going on for ever, and with any layer of under 8.5 Å between them as it is. No layer has free carriers. The defect has the lowest form that a search found near its site, from starts that were built by rule or proposed by learned potentials. It's named as it was built, and its bonds show what it became. Only a few of the added and near atoms have a hole. Most near ones were picked for a bond to an added atom or for the largest change of their potential in our DFT code, so they aren't typical. Each charge has the spin that a search for lower electronic states found in our DFT code, and keeps it with the hole. Of the charges that stayed at the defect, those given are up to three that HSE06 has lowest as the Fermi level crosses the gap of Al₀.₂₅Ga₀.₇₅N, with the one at its top, and the neutral one of a bare O vacancy. None under −4 was tried, and those over +4 only for some impurities and added protons. The defect's own images are removed by that model too, with static permittivities, and its cell is lined up with the clean stack at the far atoms. Each binding energy is calculated as a difference from the same line in a gas, and put on an absolute scale by the measured Al 2p at 79.33 eV in Al(C₅H₇O₂)₃ (as given in Schaaf, Lawrence Berkeley Laboratory preprint LBL-4176, 1975, on an old scale that is probably about 0.2 eV low). A shift uses no measured value. The valence edge of Al₀.₂₅Ga₀.₇₅N is its bulk's, at the layer's middle in the clean stack, in each functional's own bands, and a crystal's includes spin–orbit coupling. Its distance from this cell's last filled level is our DFT code's, with r²SCAN's for PBEsol. A measurement from the Fermi level is higher by that level's height over the edge. Against measurements, this study's HSE06 values (r²SCAN's at metals) were off on average by 0.32 eV (28.4%) in 55 shifts of atoms at interfaces or defects (with the right sign in 50 of the 51 of 0.3 eV or more), 0.33 eV (12.1%) in 16 shifts between layers (with the right sign in 16 of the 16 of 0.3 eV or more) and 0.42 eV (42% of a typical shift of 1 eV) in 38 lines counted from another element's or from a metal's Fermi level. Our marks are 25% with nine right signs in ten for each of the first two groups, and 0.5 eV for the third. By those, the first misses. Without GeO₂'s values, whose miss led us to change Ge's PAW file, the first group was 0.29 eV (26.6%) off, and the first misses. 49 more measured values have no calculated one. A measured peak's assignment to a bonding is itself often inferred, and some were measured on another shell, as Ga's and Ge's 3d. As a test of the frozen core, HSE06's shifts between gas molecules were set against all-electron ΔSCF in PySCF: Al 2p was, on average over 2 shifts, 0.15 eV (12%) off. Each value is one atom's, in one small model, and atoms of one bonding differ by a few tenths of an eV in a glass. The core is frozen but for the hole."], "members": [{"member": "a dangling bond on Ga, backed by three N, with F (built at H159), 0.2 Å into the Al₀.₂₅Ga₀.₇₅N from interface 1: Al199, bonded to the added F, with bonds to four O and one F", "HSE06": 0.04, "r²SCAN": 0.04, "PBEsol": 0.02}, {"member": "a dangling bond on Ga, backed by three N, with OH (built at H159), 0.3 Å into the amorphous Al₂O₃ from interface 1: Al199, bonded to the added O, with bonds to five O", "HSE06": -0.06, "r²SCAN": -0.06, "PBEsol": -0.08}], "agreement": {"margin": 0.1, "all methods": {"on_each_member's_sign": {"agree": 0, "disagree": 0, "too_close_to_tell": 2}, "on_each_pair's_order": {"agree": 0, "disagree": 0, "too_close_to_tell": 1}}, "r²SCAN against HSE06": {"on_each_member's_sign": {"agree": 0, "disagree": 0, "too_close_to_tell": 2}, "on_each_pair's_order": {"agree": 0, "disagree": 0, "too_close_to_tell": 1}, "mean_difference": 0.0, "mean_absolute_difference_as_percent_of_the_mean_size": null, "mean_absolute_difference_in_changes_between_members_as_percent_of_their_mean_size": null}, "PBEsol against HSE06": {"on_each_member's_sign": {"agree": 0, "disagree": 0, "too_close_to_tell": 2}, "on_each_pair's_order": {"agree": 0, "disagree": 0, "too_close_to_tell": 1}, "mean_difference": -0.02, "mean_absolute_difference_as_percent_of_the_mean_size": null, "mean_absolute_difference_in_changes_between_members_as_percent_of_their_mean_size": null}}}, {"quantity": "the change that the defect makes in an atom's Ga 2p binding energy, in eV, with the defect in charge 0", "methods_and_checks": ["XPS binding energies by ΔSCF in VASP 6.6.1, with plane waves to 420 eV and PAW potentials, in the screened hybrid HSE06, the meta-GGA r²SCAN and the GGA PBEsol, each self-consistent. A binding energy is the total energy with one core electron taken from one atom, less the ground state's, with the atoms held. The valence electrons relax about the hole. The hole is spherical and has no spin, and the other core electrons are frozen, so there are no multiplets, spin–orbit splittings, satellites or widths. The structures were relaxed beforehand in our DFT code's HSE06. The runs have the one k-point (¼, ¼, ¼). The electron leaves the cell, and the hole's periodic images are removed by this study's own solution of Komsa and Pasquarello's model, with the layers' calculated optical permittivities. That leaves a lone hole at its nearest interface, with the thick layer on each side going on for ever, and with any layer of under 8.5 Å between them as it is. No layer has free carriers. The defect has the lowest form that a search found near its site, from starts that were built by rule or proposed by learned potentials. It's named as it was built, and its bonds show what it became. Only a few of the added and near atoms have a hole. Most near ones were picked for a bond to an added atom or for the largest change of their potential in our DFT code, so they aren't typical. Each charge has the spin that a search for lower electronic states found in our DFT code, and keeps it with the hole. Of the charges that stayed at the defect, those given are up to three that HSE06 has lowest as the Fermi level crosses the gap of Al₀.₂₅Ga₀.₇₅N, with the one at its top, and the neutral one of a bare O vacancy. None under −4 was tried, and those over +4 only for some impurities and added protons. The defect's own images are removed by that model too, with static permittivities, and its cell is lined up with the clean stack at the far atoms. Each binding energy is calculated as a difference from the same line in a gas. A shift uses no measured value. The valence edge of Al₀.₂₅Ga₀.₇₅N is its bulk's, at the layer's middle in the clean stack, in each functional's own bands, and a crystal's includes spin–orbit coupling. Its distance from this cell's last filled level is our DFT code's, with r²SCAN's for PBEsol. A measurement from the Fermi level is higher by that level's height over the edge. Against measurements, this study's HSE06 values (r²SCAN's at metals) were off on average by 0.32 eV (28.4%) in 55 shifts of atoms at interfaces or defects (with the right sign in 50 of the 51 of 0.3 eV or more), 0.33 eV (12.1%) in 16 shifts between layers (with the right sign in 16 of the 16 of 0.3 eV or more) and 0.42 eV (42% of a typical shift of 1 eV) in 38 lines counted from another element's or from a metal's Fermi level. Our marks are 25% with nine right signs in ten for each of the first two groups, and 0.5 eV for the third. By those, the first misses. Without GeO₂'s values, whose miss led us to change Ge's PAW file, the first group was 0.29 eV (26.6%) off, and the first misses. 49 more measured values have no calculated one. A measured peak's assignment to a bonding is itself often inferred, and some were measured on another shell, as Ga's and Ge's 3d. Of the shifts in the first two groups, Ga's 6 were 0.39 eV (55%) off, too small. As a test of the frozen core, HSE06's shifts between gas molecules were set against all-electron ΔSCF in PySCF: Ga 2p was, on average over 2 shifts, 0.08 eV (5%) too large. Each value is one atom's, in one small model, and atoms of one bonding differ by a few tenths of an eV in a glass. The core is frozen but for the hole."], "members": [{"member": "a dangling bond on Ga, backed by three N, with F (built at H159), 0.2 Å into the Al₀.₂₅Ga₀.₇₅N from interface 1: Ga144, bonded to the added F, with bonds to three N and one F", "HSE06": 0.73, "r²SCAN": 0.68, "PBEsol": 0.65}, {"member": "a dangling bond on Ga, backed by three N, with OH (built at H159), 0.3 Å into the amorphous Al₂O₃ from interface 1: Ga144, bonded to the added O, with bonds to three N and one O", "HSE06": 0.44, "r²SCAN": 0.4, "PBEsol": 0.39}], "agreement": {"margin": 0.1, "all methods": {"on_each_member's_sign": {"agree": 2, "disagree": 0}, "on_each_pair's_order": {"agree": 1, "disagree": 0}}, "r²SCAN against HSE06": {"on_each_member's_sign": {"agree": 2, "disagree": 0}, "on_each_pair's_order": {"agree": 1, "disagree": 0}, "mean_difference": -0.045, "mean_absolute_difference_as_percent_of_the_mean_size": 7.7, "mean_absolute_difference_in_changes_between_members_as_percent_of_their_mean_size": 3.4}, "PBEsol against HSE06": {"on_each_member's_sign": {"agree": 2, "disagree": 0}, "on_each_pair's_order": {"agree": 1, "disagree": 0}, "mean_difference": -0.065, "mean_absolute_difference_as_percent_of_the_mean_size": 11.1, "mean_absolute_difference_in_changes_between_members_as_percent_of_their_mean_size": 10.3}}}, {"quantity": "the change that the defect makes in an atom's O 1s binding energy, in eV, with the defect in charge 0", "methods_and_checks": ["XPS binding energies by ΔSCF in VASP 6.6.1, with plane waves to 420 eV and PAW potentials, in the screened hybrid HSE06, the meta-GGA r²SCAN and the GGA PBEsol, each self-consistent. A binding energy is the total energy with one core electron taken from one atom, less the ground state's, with the atoms held. The valence electrons relax about the hole. The hole is spherical and has no spin, and the other core electrons are frozen, so there are no multiplets, spin–orbit splittings, satellites or widths. The structures were relaxed beforehand in our DFT code's HSE06. The runs have the one k-point (¼, ¼, ¼). The electron leaves the cell, and the hole's periodic images are removed by this study's own solution of Komsa and Pasquarello's model, with the layers' calculated optical permittivities. That leaves a lone hole at its nearest interface, with the thick layer on each side going on for ever, and with any layer of under 8.5 Å between them as it is. No layer has free carriers. The defect has the lowest form that a search found near its site, from starts that were built by rule or proposed by learned potentials. It's named as it was built, and its bonds show what it became. Only a few of the added and near atoms have a hole. Most near ones were picked for a bond to an added atom or for the largest change of their potential in our DFT code, so they aren't typical. Each charge has the spin that a search for lower electronic states found in our DFT code, and keeps it with the hole. Of the charges that stayed at the defect, those given are up to three that HSE06 has lowest as the Fermi level crosses the gap of Al₀.₂₅Ga₀.₇₅N, with the one at its top, and the neutral one of a bare O vacancy. None under −4 was tried, and those over +4 only for some impurities and added protons. The defect's own images are removed by that model too, with static permittivities, and its cell is lined up with the clean stack at the far atoms. Each binding energy is calculated as a difference from the same line in a gas, and put on an absolute scale by the measured O 1s at 539.9 eV in H₂O (as given in Huang, J. Chem. Theory Comput., 20, 7990, 2024). A shift uses no measured value. The valence edge of Al₀.₂₅Ga₀.₇₅N is its bulk's, at the layer's middle in the clean stack, in each functional's own bands, and a crystal's includes spin–orbit coupling. Its distance from this cell's last filled level is our DFT code's, with r²SCAN's for PBEsol. A measurement from the Fermi level is higher by that level's height over the edge. Against measurements, this study's HSE06 values (r²SCAN's at metals) were off on average by 0.32 eV (28.4%) in 55 shifts of atoms at interfaces or defects (with the right sign in 50 of the 51 of 0.3 eV or more), 0.33 eV (12.1%) in 16 shifts between layers (with the right sign in 16 of the 16 of 0.3 eV or more) and 0.42 eV (42% of a typical shift of 1 eV) in 38 lines counted from another element's or from a metal's Fermi level. Our marks are 25% with nine right signs in ten for each of the first two groups, and 0.5 eV for the third. By those, the first misses. Without GeO₂'s values, whose miss led us to change Ge's PAW file, the first group was 0.29 eV (26.6%) off, and the first misses. 49 more measured values have no calculated one. A measured peak's assignment to a bonding is itself often inferred, and some were measured on another shell, as Ga's and Ge's 3d. Of the shifts in the first two groups, O's 12 were 0.50 eV (32.1%) off. As a test of the frozen core, HSE06's shifts between gas molecules were set against all-electron ΔSCF in PySCF: O 1s was, on average over 15 shifts, 0.02 eV (1%) off. Each value is one atom's, in one small model, and atoms of one bonding differ by a few tenths of an eV in a glass. The core is frozen but for the hole."], "members": [{"member": "a dangling bond on Ga, backed by three N, with F (built at H159), 0.2 Å into the Al₀.₂₅Ga₀.₇₅N from interface 1: O272, 3.2 Å from the defect's centre, with bonds to three Al", "HSE06": -0.29, "r²SCAN": -0.28, "PBEsol": -0.28}, {"member": "a dangling bond on Ga, backed by three N, with OH (built at H159), 0.3 Å into the amorphous Al₂O₃ from interface 1: O160, 3.0 Å from the defect's centre, with bonds to two Al and one Ga", "HSE06": -0.35, "r²SCAN": -0.34, "PBEsol": -0.32}], "agreement": {"margin": 0.1, "all methods": {"on_each_member's_sign": {"agree": 2, "disagree": 0}, "on_each_pair's_order": {"agree": 0, "disagree": 0, "too_close_to_tell": 1}}, "r²SCAN against HSE06": {"on_each_member's_sign": {"agree": 2, "disagree": 0}, "on_each_pair's_order": {"agree": 0, "disagree": 0, "too_close_to_tell": 1}, "mean_difference": 0.01, "mean_absolute_difference_as_percent_of_the_mean_size": 3.1, "mean_absolute_difference_in_changes_between_members_as_percent_of_their_mean_size": null}, "PBEsol against HSE06": {"on_each_member's_sign": {"agree": 2, "disagree": 0}, "on_each_pair's_order": {"agree": 0, "disagree": 0, "too_close_to_tell": 1}, "mean_difference": 0.02, "mean_absolute_difference_as_percent_of_the_mean_size": 6.2, "mean_absolute_difference_in_changes_between_members_as_percent_of_their_mean_size": null}}}]}